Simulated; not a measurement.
{"formula": "YRh12B6", "space_group": "R-3m", "property": "plasma frequency and Fermi velocity", "method": {"name": "r²SCAN", "program": "The DFT code and BoltzTraP2 26.3.1", "known_error": "In our tests on 28 metals, its plasma frequencies missed the measured ones by 13% in the median and were mostly too high, most of all in the magnets Fe and FeSn, at 1.7 and 2.6 times the measured."}, "notes": ["BoltzTraP2 interpolated the bands from 781 irreducible k-points. The sums over the Fermi surface are at 300 K, without spin–orbit coupling. The plasma frequency is Drude's, unscreened. All electrons are taken to have one mean free path λ, which isn't calculated. Correlations that make electrons heavier are left out."], "structure": {"cell": {"a": 10.152, "c": 7.956}, "sites": [["Y", "3a", 0, 0, 0], ["Rh", "18g", 0.3663, 0, 0.5], ["Rh", "18h", 0.0878, 0.9122, 0.3614], ["B", "18h", 0.1459, 0.8541, 0.6208]], "relaxed_in": "r²SCAN", "starting_structure": "a calculated one from the Alexandria database"}, "values": {"plasma_frequency_eV": 3.11, "rms_fermi_velocity_1e5_m_per_s": 2.56, "resistivity_times_mean_free_path_1e-16_ohm_m2": 14.2, "lowest_plasma_frequency_eV": 3.02, "highest_plasma_frequency_eV": 3.29, "resistivity_times_mean_free_path_along_best_axis_1e-16_ohm_m2": 14.0, "resistivity_times_mean_free_path_along_worst_axis_1e-16_ohm_m2": 14.5}, "ground_state": {"method": "r²SCAN", "program": "dft", "energy_above_hull_meV_per_atom": 56, "magnetic_order": "none"}, "notes_on_the_results": {"notes": ["The plasma frequency is 3.02 eV in the ab plane and 3.29 along c, with a root mean square of 3.11. On their own k-mesh, these sums have 0.70 states per eV and atom at the Fermi level.", "The resistivity times λ is 14.0 × 10⁻¹⁶ Ω m² in the ab plane and 14.5 along c, with a harmonic mean of 14.2."]}, "run_times": {"this_property": ["r²SCAN single point with band energies, 7 runs (19 atoms, 6×6×6 k-mesh): from 13 s (bands at 44 k-points) to 68 s (bands at 320 k-points) on 16 vCPUs (Intel Xeon), summing to 5.0 min.", "BoltzTraP2, band interpolation and Boltzmann transport, 4 runs (19 atoms, 12 bands): from 4 s (44 irreducible k-points) to 8 s (781 irreducible k-points) on 4 vCPUs (AMD EPYC), summing to 24 s.", "Together these used 81 vCPU-minutes."]}}